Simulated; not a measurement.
{"formula": "Rh2Se3", "space_group": "R-3c", "property": "plasma frequency and Fermi velocity", "method": {"name": "r²SCAN", "program": "The DFT code and BoltzTraP2 26.3.1", "known_error": "In our tests on 28 metals, its plasma frequencies missed the measured ones by 13% in the median and were mostly too high, most of all in the magnets Fe and FeSn, at 1.7 and 2.6 times the measured."}, "notes": ["BoltzTraP2 interpolated the bands from 344 irreducible k-points. The sums over the Fermi surface are at 300 K, without spin–orbit coupling. The plasma frequency is Drude's, unscreened. All electrons are taken to have one mean free path λ, which isn't calculated. Correlations that make electrons heavier are left out."], "caution": "Some of these results are doubtful; see the notes after them.", "structure": {"cell": {"a": 6.299, "c": 16.584}, "sites": [["Rh", "12c", 0, 0, 0.1502], ["Se", "18e", 0.3005, 0, 0.25]], "relaxed_in": "r²SCAN", "starting_structure": "a calculated one from the Alexandria database"}, "values": {"plasma_frequency_eV": 0.4, "rms_fermi_velocity_1e5_m_per_s": 1.76, "resistivity_times_mean_free_path_1e-16_ohm_m2": 581, "lowest_plasma_frequency_eV": 0.4, "highest_plasma_frequency_eV": 0.41, "resistivity_times_mean_free_path_along_best_axis_1e-16_ohm_m2": 577, "resistivity_times_mean_free_path_along_worst_axis_1e-16_ohm_m2": 584}, "ground_state": {"method": "r²SCAN", "program": "dft", "energy_above_hull_meV_per_atom": 5, "magnetic_order": "none"}, "notes_on_the_results": {"notes": ["The plasma frequency is 0.40 eV in the ab plane and 0.41 along c, with a root mean square of 0.40. On their own k-mesh, these sums have 0.038 states per eV and atom at the Fermi level.", "The resistivity times λ is 584 × 10⁻¹⁶ Ω m² in the ab plane and 577 along c, with a harmonic mean of 581.", "In this method it has few carriers, whose number rests on a slight overlap of the bands, so these figures are only rough.", "The remaining notes are on the crystal's structure and ground state.", "The crystal lies 5 meV per atom above another structure of this formula, one from the Materials Project in space group Pbcn.", "The ground state's bands, in r²SCAN, touch or overlap only slightly, and that functional can close a real gap."]}, "run_times": {"this_property": ["r²SCAN single point with band energies (10 atoms, 320 k-points, bands at 49 k-points): 20 s on 4 vCPUs (AMD EPYC).", "r²SCAN single point with band energies, 4 runs (10 atoms, 320 k-points): from 13 s (bands at 146 k-points) to 24 s (bands at 320 k-points) on 16 vCPUs (AMD EPYC), summing to 76 s.", "BoltzTraP2, band interpolation and Boltzmann transport, 3 runs (10 atoms, 5 bands): from 3 s (49 irreducible k-points) to 3 s (344 irreducible k-points) on 4 vCPUs (AMD EPYC), summing to 9 s.", "Together these used 22 vCPU-minutes."]}}